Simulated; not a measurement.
{"title": "Selective deposition: the packing of a layer of iPrOH [isopropanol] on amorphous Si₃N₄ with 4.3 NH₂ and 4.3 NH per nm²", "series": [{"series": "Selective deposition: a layer of iPrOH [isopropanol] on each surface", "what_changes": "the surface"}, {"series": "Selective deposition: a layer of each inhibitor on amorphous Si₃N₄ with 4.3 NH₂ and 4.3 NH per nm²", "what_changes": "the inhibitor"}], "layer": "a layer of C₃H₇O and H from iPrOH, held by O–Si bonds, in which each molecule has opened one of the face's own bonds", "equation": "iPrOH → C₃H₇O* + H*", "notation": "A star marks what is bound to the surface. The bonds to the face that are named or listed are only those of each molecule's largest fragment.", "method": {"slab": "The slab was cut from a glass that learned NEP potentials quenched from the melt, and that r²SCAN+rVV10 relaxed to zero stress. Its lower part is held, and the cut bonds there are capped with H. The learned PET-MAD-S 1.6 annealed both the glass and the slab's top, and r²SCAN+rVV10 then chose among several forms. For this record DFT relaxed all but the 39 held atoms of the slab's 105 (Si₃₁N₄₆H₂₈), in a periodic cell of 10.73 by 10.87 Å at 87° (1.16 nm²) that is 27.5 Å high.", "dft": "Plane-wave PAW DFT, with a cutoff of 540 eV (around which the plane waves fade out), the Γ point alone, Gaussian smearing of 0.01 eV and a dipole correction. Each gas is one molecule in a box, at the same cutoff. Structures were converged on r²SCAN+rVV10's own forces, nearly always to 0.04 eV/Å, and to 0.1 unless a doubt says otherwise, by our optimiser, in which a learned potential only chooses the next point. Each energy is then a single point with a search for lower electronic states, magnetic ones included. The values in HSE06-D3(BJ), optB88-vdW, rev-vdW-DF2 and ωB97M-V are such single points on r²SCAN+rVV10's structures, and not those methods' own minima or saddles.", "form": "Its form is the product of a first reaction on the clean face: scission of its O–H bond. Our rule on r²SCAN+rVV10's rates picked it as the likeliest to last, of the forms that were calculated. Each molecule adds across a bond of the face's, which opens. The first takes the best of those, which may be a strained one.", "search": "Molecules were added one at a time, from 261 starts in all, which the potential PET-MAD (PET-MAD-S 1.6, learned from r²SCAN without spin), with D3(BJ) added, relaxed and ranked. In that search each took the lowest site that was left, and the earlier ones kept theirs, though DFT may have preferred other sites at each coverage. The best were also annealed from 450 K with a second learned potential. At each listed coverage DFT took a few steps from the best few of each search, and relaxed the lowest. A lower packing may exist."}, "known_errors": ["This method's transition states missed our check against measurements: r²SCAN+rVV10 put 18 of 19, mostly of small molecules on silicon and metals, lower against the gas than experiments do, and was off by 0.38 eV on average (76% of their mean size, or 3.7 decades in a rate at 250 °C), and rev-vdW-DF2 by 0.30 eV (59%). A second check judged r²SCAN+rVV10's mean errors by pass marks that we fixed beforehand. Its measurements are mostly of small molecules, and its desorptions mostly of weakly bound ones, near 200 K. The 55 free-energy barriers to desorption from metals were 22% off, mostly too high, which passes, but is no better than guessing one value for all (rev-vdW-DF2 was 30% off, mostly too low, and misses). Without Au and Ag r²SCAN+rVV10's error is 32%, which would miss. The 31 on bare oxides and graphite were 18% off, which passes (rev-vdW-DF2 was 29% off, and misses). The 20 prefactors of desorption were 1.5 decades off, mostly too high, which only just passes, but is no better than guessing one value for all. The 16 free-energy barriers to a first reaction on metals were 26% off, mostly too low, which misses (rev-vdW-DF2 was 26% off, mostly too low, and misses). The 14 free-energy barriers to a layer's decomposition on metals were 51% off, mostly too high, which misses, and is no better than guessing one value for all (rev-vdW-DF2 was 50% off, and misses). The worst was four times too high, in a perfect layer that left its fragments no free site, and 3 more layers gave no value. The 10 chances that a precursor reacts at a collision were 4.2 decades off, too high in 8, which misses, and is no better than guessing one value for all (rev-vdW-DF2 was 4.0 decades off, too high in 8, and misses). About half of those references are our estimates from the dose that saturates a face, whereas the calculation is for its best site. The 12 chances that H₂ or CH₄ reacts at a collision with a metal were 1.6 decades off, too high in 12, which passes (rev-vdW-DF2 was 1.0 decades off, too high in 10, and passes). The 43 full layers' densities were 27% off, which misses. On metals the outcome was right for 42 of 43 molecules that react on heating, and 18 of 27 that leave whole, which misses. Another 5 of its slowest cases hadn't ended. No rate was checked for a precursor of Mo, Ru or Hf, on a native oxide, or for any precursor on a layer.", "Of 30 random early layers that were searched again, twice as hard and from another seed, 28 (nine on conductors) were compared in r²SCAN+rVV10, as the other two had since been given another form. The full layer's count changed in 10 (36%), by one molecule in seven and by two in three, so its density is rough. At the same coverage the mean energy of adding moved by 0.05 eV on average (4% of its mean size), either way. The first molecule's moved by over 0.1 eV in five, and by 0.69 eV (32%) at most.", "This is one patch of 1.2 nm² of one glass, whose sites differ from each other and from other patches'. Its top has tetrahedra that share an edge, which may be unusually reactive.", "Every molecule takes one form, that of the first on the clean face, and counts only if it lies about as close to the face as that. Later reactions, such as further bonds to the face or cross-links, are left out, as are the barriers to adding each molecule. The cell holds a whole number of molecules, so the density comes in steps of 0.86 per nm². A real layer has disorder and gaps that so small a cell can't show.", "Energies are electronic ones, extrapolated to no smearing, with no zero-point, thermal or entropy terms and no spin–orbit coupling. They hold for this slab and coverage, and the slab's size wasn't varied for this case.", "These are calculated steps on ideal slabs, and no forecast of whether or where a film grows, even where the methods agree. A rule that we built on such steps called 22 of 50 published cases of selective deposition rightly (44%), where always saying “no selectivity” gets 25.", "The Si₃N₄ slab isn't in its lowest form. The values here count from the slab as it was prepared, unless they say otherwise."], "doubts": ["Some of these results are doubtful; see the notes after them."], "coverages": {"about": "An energy of adding is the equation's, for each molecule that was added since the row before, and is negative where that is favourable. Heights are those of each molecule's top atom above the clean face's four highest heavy atoms. The hidden share and the widest opening (a circle's diameter) are of the molecules' van der Waals spheres, seen from straight above. The spacing is the mean distance to the nearest molecule's foot. Charges are Bader's, for each molecule's largest fragment. All but the energies are r²SCAN+rVV10's.", "in_order": [{"molecules": 0, "per_nm2": 0.0, "protons_on_the_face": {"N–H": 15}, "dipole_e_Å": 0.48, "levels_from_the_vacuum_eV": {"highest_filled": -4.53, "lowest_empty": -0.76}}, {"molecules": 1, "per_nm2": 0.9, "energy_of_adding_eV": {"r²SCAN+rVV10": -1.88, "rev-vdW-DF2": -1.7, "optB88-vdW": -1.87, "HSE06-D3(BJ)": -1.83, "ωB97M-V": -1.88}, "bonds_to_the_face": {"O–Si": {"for_each_molecule": 1.0, "mean_Å": 1.66}}, "hydrogen_bonds": {"the face's N–H to its O": {"for_each_molecule": 1.0, "mean_Å": 2.1}}, "heights_Å": [4.1], "spacing_Å": 10.7, "hidden_share": 0.23, "widest_opening_Å": 8.8, "charge_e": -0.86, "protons_on_the_face": {"N–H": 16}, "dipole_e_Å": 0.61, "levels_from_the_vacuum_eV": {"highest_filled": -4.34, "lowest_empty": -0.68}}, {"molecules": 2, "per_nm2": 1.7, "is": "the full layer", "bonds_to_the_face": {"O–Si": {"for_each_molecule": 1.0, "mean_Å": 1.65}}, "heights_Å": [3.7, 3.9], "spacing_Å": 4.0, "hidden_share": 0.41, "widest_opening_Å": 6.1, "charge_e": -0.85, "protons_on_the_face": {"N–H": 17}, "dipole_e_Å": 0.56, "levels_from_the_vacuum_eV": {"highest_filled": -4.45, "lowest_empty": -0.65}}, {"molecules": 3, "per_nm2": 2.6, "is": "one more than the full layer", "bonds_to_the_face": {"O–Si": {"for_each_molecule": 1.0, "mean_Å": 1.65}}, "heights_Å": [3.8, 3.9, 4.2], "spacing_Å": 3.4, "hidden_share": 0.63, "widest_opening_Å": 5.5, "charge_e": -0.85, "protons_on_the_face": {"N–H": 18}, "dipole_e_Å": 0.57, "levels_from_the_vacuum_eV": {"highest_filled": -4.41, "lowest_empty": -0.56}}]}, "full_layer": {"criterion": "By our own criterion the layer is full once further molecules would each gain over 0.8 eV less than the first, on average. That includes 0.3 eV, as its first molecule lies deeper than in the separate calculation on the clean face. The rest is the least limit that we use.", "molecules": 2, "per_nm2": 1.7, "count_by_each_method_among_the_listed_coverages": {"r²SCAN+rVV10": 2, "rev-vdW-DF2": 2, "optB88-vdW": 2, "HSE06-D3(BJ)": 2, "ωB97M-V": 2}}, "values": [{"quantity": "the energy of adding the first molecule", "eV": {"r²SCAN+rVV10": -1.88, "rev-vdW-DF2": -1.7, "optB88-vdW": -1.87, "HSE06-D3(BJ)": -1.83, "ωB97M-V": -1.88}, "agreement": "The slab's 5 methods with dispersion agree on the sign, and span 0.18 eV, or 10% of r²SCAN+rVV10's value."}, {"quantity": "the mean energy of adding a molecule, up to the full layer", "eV": {"r²SCAN+rVV10": -1.74, "rev-vdW-DF2": -1.54, "optB88-vdW": -1.73, "HSE06-D3(BJ)": -1.66, "ωB97M-V": -1.74}, "agreement": "The slab's 5 methods with dispersion agree on the sign, and span 0.20 eV, or 11% of r²SCAN+rVV10's value."}], "structure": {"about": "The full layer as r²SCAN+rVV10 relaxed it, in Å, without the hydrogens on carbon. The vacuum lies along +z.", "cell_in_the_plane": [[10.73, 0.0], [0.59, 10.85]], "molecules": ["C 4.26 7.97 16.98; C 3.41 8.90 16.14; C 2.10 9.25 16.82; O 3.20 8.24 14.89; H 1.84 9.61 11.42", "C 6.77 -0.64 16.63; C 6.04 0.60 16.14; C 5.02 1.10 17.15; O 5.38 0.32 14.90; H 7.31 2.66 12.05"], "atoms_of_the_face_that_they_are_bonded_to": "N 8.07 2.58 11.38; N 0.84 9.65 11.30; Si 5.80 1.14 13.52; Si 2.40 8.88 13.60"}, "notes_on_the_results": {"doubts": ["By r²SCAN+rVV10 this form wouldn't be taken up in 100 s at 100 Pa and then stay for a second, between 100 and 300 °C, so the layer may not form.", "The layer that we call full hides 41% of the face, not counting the face's own groups, and has an opening 6.1 Å wide. One more molecule can be added, and only our criterion on its energy stops the layer there.", "Its first molecule's energy is -1.88 eV in r²SCAN+rVV10, where the separate calculation of its reactions on the clean face gave -1.16, at another site or in another pose or cell."]}, "run_times": ["search for a layer's packing with the learned potential PET-MAD and D3(BJ), 5 runs (117 to 165 atoms): 348 to 535 s each on 32 vCPUs (Intel Xeon).", "r²SCAN+rVV10 relaxation, with the learned potential PET-MAD choosing the steps, 4 runs (105 to 129 atoms): 14 to 338 s each on 16 vCPUs (AMD EPYC, Intel Xeon).", "r²SCAN+rVV10 single point, with a search for lower electronic states, 8 runs (105 to 153 atoms): 32 to 94 s each on 16 vCPUs (AMD EPYC).", "anneals by molecular dynamics, and relaxations with a learned potential, and not DFT, 4 runs (117 to 153 atoms): 34 to 175 s each on one shared H100.", "r²SCAN+rVV10 start of a relaxation, with the learned potential PET-MAD choosing the steps, 20 runs (117 to 153 atoms): 29 to 203 s each on 16 vCPUs (AMD EPYC, Intel Xeon).", "r²SCAN+rVV10 relaxation of a molecule in the DFT code, with the learned potential PET-MAD choosing the steps (12 atoms): 32 s on 8 vCPUs (AMD EPYC).", "r²SCAN+rVV10 single point of a molecule in the DFT code, with a search for lower electronic states (12 atoms): 36 s on 8 vCPUs (AMD EPYC).", "search for a layer's weakest molecule with the learned potential PET-MAD and D3(BJ), 2 runs (129 to 141 atoms): 62 to 63 s each on 16 vCPUs (Intel Xeon).", "rev-vdW-DF2 single point, with a search for lower electronic states, 5 runs (105 to 141 atoms): 25 to 106 s each on 16 vCPUs (AMD EPYC, Intel Xeon).", "optB88-vdW single point, with a search for lower electronic states, 5 runs (105 to 141 atoms): 31 to 101 s each on 16 vCPUs (AMD EPYC, Intel Xeon).", "HSE06-D3(BJ) single point, with a search for lower electronic states (105 atoms): 18 s on one H200.", "ωB97M-V single point, with a search for lower electronic states (105 atoms): 28 s on one H200.", "HSE06-D3(BJ) single point, with a search for lower electronic states, 4 runs (117 to 141 atoms): 165 to 420 s each on 16 vCPUs (AMD EPYC, Intel Xeon).", "ωB97M-V single point, with a search for lower electronic states, 4 runs (117 to 141 atoms): 338 to 1,159 s each on 16 vCPUs (AMD EPYC, Intel Xeon).", "rev-vdW-DF2 single point of a molecule in the DFT code, with a search for lower electronic states (12 atoms): 23 s on 8 vCPUs (AMD EPYC).", "optB88-vdW single point of a molecule in the DFT code, with a search for lower electronic states (12 atoms): 24 s on 8 vCPUs (AMD EPYC).", "HSE06-D3(BJ) single point of a molecule in the DFT code, with a search for lower electronic states (12 atoms): 27 s on 8 vCPUs (AMD EPYC).", "ωB97M-V single point of a molecule in the DFT code, with a search for lower electronic states (12 atoms): 68 s on 8 vCPUs (AMD EPYC)."]}